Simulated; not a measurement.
{"formula": "Ru2AlSi", "space_group": "P4/mmm", "property": "relaxed structure and formation energy", "method": {"name": "r²SCAN", "program": "dft", "known_error": "On alloys and other crystals with few anions or none in our tests, it missed measured formation enthalpies by 0.05 eV per atom and volumes by 1.5% on average. Its competing phases and elements may have used any of our builds. Put on one zero, their energies agreed within 0.13 meV per atom in nine of ten, but about one magnetic run in fifty ended in another state."}, "notes": ["A learned potential took the relaxation's first steps, and DFT finished it. No distortion of lower symmetry was looked for, except any that an order of spins or orbitals brings, so the crystal may be unstable against one.", "The hull is built from a list of measured and predicted phases of these elements, in the same method. Most of those were relaxed by a learned potential and then loosely by DFT, which in a few left the potential's cell as it was.", "In our tests the cohesive energies of 22 transition metals missed by 0.4 eV per atom on average, and a compound carries its elements' errors in proportion.", "The states at the Fermi level are averaged over about 0.1 eV.", "The formation energy is relative to hcp Ru, fcc Al and diamond Si."], "structure": {"cell": {"a": 4.15, "c": 2.938}, "sites": [["Ru", "2e", 0, 0.5, 0.5], ["Al", "1a", 0, 0, 0], ["Si", "1c", 0.5, 0.5, 0]], "relaxed_in": "r²SCAN", "before_relaxation": {"source": "a calculated one from the Open Quantum Materials Database", "space_group": "P4/mmm", "cell": {"a": 4.187, "c": 2.965}, "sites": [["Ru", "2e", 0, 0.5, 0.5], ["Al", "1a", 0, 0, 0], ["Si", "1c", 0.5, 0.5, 0]]}}, "values": {"formation_energy_eV_per_atom": -0.753, "energy_above_hull_meV_per_atom": 12, "cohesive_energy_eV_per_atom": 5.97, "band_gap_eV": 0.0, "states_at_fermi_level_per_eV_per_atom": 0.41, "unenhanced_sommerfeld_coefficient_mJ_per_K2_per_mol_of_atoms": 0.97, "density_g_per_cm3": 8.44, "volume_Å3_per_atom": 12.65, "magnetic_order": "none", "dimensions_of_bonding": 3, "is_polar": false, "nearest_neighbours_Å": {"Ru–Al": 2.54, "Ru–Si": 2.54}, "neighbours": {"Ru": "4 Al at 2.54 Å, 4 Si at 2.54 Å and 6 Ru (4 at 2.93 and 2 at 2.94 Å)", "Al": "8 Ru at 2.54 Å, 4 Si at 2.93 Å and 2 Al at 2.94 Å", "Si": "8 Ru at 2.54 Å, 4 Al at 2.93 Å and 2 Si at 2.94 Å"}, "lowest_mixture_of_other_formulas": [{"formula": "Ru3Al2Si", "space_group": "Cmmm", "share_of_atoms": 0.5, "formation_energy_eV_per_atom": -0.76, "structure_is_from": "Alexandria"}, {"formula": "Ru3AlSi2", "space_group": "P4/mmm", "share_of_atoms": 0.5, "formation_energy_eV_per_atom": -0.741, "structure_is_from": "OQMD"}], "energy_above_that_mixture_meV_per_atom": -2}, "notes_on_the_results": {"notes": ["The crystal lies 12 meV per atom above another structure of this formula, one from OQMD in space group P4/mmm too but with its atoms arranged differently. That structure has a formation energy of −0.764 eV per atom and 12.7 Å³ per atom, and is listed with 4 atoms in its primitive cell. On its own mesh of k-points, that structure's gap is zero in r²SCAN.", "No lower state came from starting with parallel spins."]}, "run_times": {"relaxation_and_ground_state": ["The learned potential PET-MAD, first guess at the structure, which DFT may not use (4 atoms): 16 s on 4 vCPUs (AMD EPYC).", "r²SCAN single point, 4 runs (4 atoms): from 5 s (576 k-points, light settings) to 10 s (576 k-points, spin-polarised, light settings) on 4 vCPUs, summing to 27 s.", "r²SCAN relaxation (4 atoms, 784 k-points, 7 steps): 11 s on 4 vCPUs (Intel Xeon).", "r²SCAN relaxation (4 atoms, 4,096 k-points, 5 steps): 7 s on 16 vCPUs (AMD EPYC).", "r²SCAN single point with band energies (4 atoms, 882 k-points, bands at 375 k-points): 6 s on 4 vCPUs (AMD EPYC).", "Together these used 5.9 vCPU-minutes."]}}